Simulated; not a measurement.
{"formula": "ScFeGa3", "space_group": "Pm-3m", "property": "electric field gradients and quadrupole couplings", "method": {"name": "r²SCAN", "program": "dft", "known_error": "In our tests on 74 crystals, none a known magnet or with a U, 83 quadrupole couplings lay typically 10% from the measured ones, but small ones can be far off, and in four salts with nearly degenerate d orbitals Fe's Mössbauer splittings were mostly 1.6 to 3 times too large."}, "notes": ["The gradients are those of the magnetic state, whose order, uneven filling of the orbitals or slight distortion can give a site a gradient or an asymmetry that the structure's symmetry forbids. An NQR line leaves out the hyperfine field of that order, which would split it.", "The remaining notes are on the crystal's structure and ground state.", "r²SCAN puts the magnetic metals Cr, Fe and Co too low in energy beside many of their compounds, so one that has been made can seem unstable, most of all where that element is among its competing phases.", "A non-collinear magnetic order, of which none was calculated, may be lower.", "r²SCAN can give a metal moments that are too large, or that the real one lacks, and can choose the wrong order."], "caution": "Some of these results are doubtful; see the notes after them.", "values": {"sites": null}, "structure": {"cell": {"a": 6.158}, "sites": [["Sc", "3c", 0, 0.5, 0.5], ["Fe", "3d", 0.5, 0, 0], ["Ga", "1b", 0.5, 0.5, 0.5], ["Ga", "8g", 0.2149, 0.2149, 0.2149]], "relaxed_in": "r²SCAN", "starting_structure": "a calculated one, made by putting other elements into a structure from the Materials Project or the Crystallography Open Database and relaxing it with the learned potential PET-OMat"}, "ground_state": {"method": "r²SCAN", "program": "dft", "energy_above_hull_meV_per_atom": 45, "magnetic_order": "antiferromagnetic", "kind_of_order_is_decided_in_this_method": false}, "notes_on_the_results": {"notes": ["The gradients are for atoms at rest. Vzz is the tensor's principal value of largest size, in 10²¹ V/m², and η its asymmetry. C_Q is the size of eQVzz/h, for ⁶⁹Ga, which has spin 3/2 and Q = +171 mb (Stone, IAEA, INDC(NDS)-0833, 2021). A site's number counts its element's sites in the structure's order. None is given as a value, since a gradient at Ga didn't settle.", "The gradient at Ga1 didn't settle, since its Vzz of about −0.18 changes by 0.15 on a coarser mesh of k-points.", "At Ga2, Vzz = +8.89 along ⟨111⟩ and η = 0.09, so ⁶⁹Ga has C_Q = 36.7 MHz and its NQR line at 18.4 MHz.", "By Löwdin's projections, Ga2's p orbital along the axis of Vzz holds 0.66 electrons, and the two across it 0.85 each on average. These counts move charge from anions to cations, so they compare only between sites with like neighbours, and to about 0.03 electron. In our tests an imbalance of under 0.2 electron followed the gradient poorly.", "Vzz at other sites: Sc +3.55 to +3.71, Fe +0.03 to +1.19.", "The structure's symmetry would allow no gradient at Ga1, but the magnetic order, or a distortion too slight to be shown, breaks that symmetry.", "At another element's site that isn't called unsure, a coarser mesh of k-points may change the gradient by up to a quarter, or by 0.04 × 10²¹ V/m² where it is small.", "The remaining notes are on the crystal's structure and ground state.", "The magnetic order is undecided, since the lowest states are too close to rank with confidence.", "In its magnetic order, a distortion shifts atoms by up to 0.05 Å, which is averaged out in the structure that is given."]}, "run_times": {"this_property": ["r²SCAN single point with electric field gradients, 2 runs (30 atoms, spin-polarised): 81 s (128 k-points) and 1.8 min (216 k-points) on 16 vCPUs (AMD EPYC).", "r²SCAN single point (30 atoms, 216 k-points, spin-polarised): 2.5 min on 16 vCPUs (AMD EPYC).", "Together these used 91 vCPU-minutes."]}}